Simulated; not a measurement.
{"formula": "ZrRuC", "space_group": "P-62m", "property": "Mössbauer parameters", "of": {"nucleus": "99Ru"}, "method": {"name": "r²SCAN", "program": "dft", "known_error": "In our tests its isomer shifts missed 11 measured ones by 0.06 mm/s on average, of a range of 1.9."}, "notes": ["The parameters are for atoms at rest. Velocities are for the γ ray of 89.4 keV. The coupling is eQVzz, for the excited level's tabulated quadrupole moment Q of +231 mb (Stone, IAEA, INDC(NDS)-0833, 2021).", "The isomer shift is against Ru metal, from the density at the nucleus by a straight line that is fitted to the measured shifts of 11 sites. Four of those are complex ions, which we calculated in salts of our own choice. We haven't compared this nucleus's calculated couplings with measured ones."], "caution": "Some of these results are doubtful; see the notes after them.", "structure": {"cell": {"a": 6.306, "c": 3.302}, "sites": [["Zr", "3f", 0.4124, 0, 0], ["Ru", "3g", 0.761, 0, 0.5], ["C", "1a", 0, 0, 0], ["C", "2d", "1/3", "2/3", 0.5]], "relaxed_in": "r²SCAN", "starting_structure": "a guess, made by putting other elements into a known structure and scaling its cell"}, "values": {"sites": {"Ru": {"isomer_shift_mm_per_s": -0.33, "quadrupole_coupling_mm_per_s": 0.12, "Vzz_1e21_V_per_m2": 1.58, "asymmetry": 0.57, "Vzz_axis": "along c"}}}, "ground_state": {"method": "r²SCAN", "program": "dft", "energy_above_hull_meV_per_atom": 331, "magnetic_order": "none"}, "notes_on_the_results": {"notes": ["At Ru, a coarser mesh of k-points changes the quadrupole coupling by 0.01 mm/s.", "By Löwdin's projections, Ru's d orbitals hold 7.25 electrons, and dxy + dx²−y² − (dxz + dyz)/2 − dz² is −0.11, with z along the axis of Vzz. These counts move charge from anions to cations, so they compare only between sites with like neighbours, and to about 0.03 electron. A positive imbalance makes Vzz more positive, but uneven p orbitals, which aren't counted, often outweigh it."]}, "run_times": {"this_property": ["r²SCAN single point with electric field gradients (9 atoms, 4,225 k-points): 14 s on 16 vCPUs (AMD EPYC).", "r²SCAN single point with electric field gradients (9 atoms, 1,900 k-points): 30 s on 4 vCPUs (AMD EPYC).", "r²SCAN single point (9 atoms, 960 k-points): 26 s on 4 vCPUs (AMD EPYC).", "Together these used 7.5 vCPU-minutes."]}}